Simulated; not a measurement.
{"formula": "MnFePd4Ga2", "space_group": "P4/mmm", "property": "plasma frequency and Fermi velocity", "method": {"name": "r²SCAN", "program": "The DFT code and BoltzTraP2 26.3.1", "known_error": "In our tests on 28 metals, its plasma frequencies missed the measured ones by 13% in the median and were mostly too high, most of all in the magnets Fe and FeSn, at 1.7 and 2.6 times the measured."}, "notes": ["BoltzTraP2 interpolated the bands from 432 irreducible k-points. The sums over the Fermi surface are at 300 K, without spin–orbit coupling. The plasma frequency is Drude's, unscreened. All electrons are taken to have one mean free path λ, which isn't calculated. Correlations that make electrons heavier are left out.", "These are the figures of the magnetic order that is given, and can change much with that order.", "The remaining notes are on the crystal's structure and ground state.", "r²SCAN puts the magnetic metals Cr, Fe and Co too low in energy beside many of their compounds, so one that has been made can seem unstable, most of all where that element is among its competing phases.", "r²SCAN can give a metal moments that are too large, or that the real one lacks, and can choose the wrong order."], "structure": {"cell": {"a": 4.394, "c": 5.963}, "sites": [["Mn", "1a", 0, 0, 0], ["Fe", "1d", 0.5, 0.5, 0.5], ["Pd", "4i", 0, 0.5, 0.2569], ["Ga", "1b", 0, 0, 0.5], ["Ga", "1c", 0.5, 0.5, 0]], "relaxed_in": "r²SCAN", "starting_structure": "a calculated one from the Open Quantum Materials Database"}, "values": {"plasma_frequency_eV": 5.94, "rms_fermi_velocity_1e5_m_per_s": 7.0, "resistivity_times_mean_free_path_1e-16_ohm_m2": 11.0, "lowest_plasma_frequency_eV": 5.58, "highest_plasma_frequency_eV": 6.11, "resistivity_times_mean_free_path_along_best_axis_1e-16_ohm_m2": 10.9, "resistivity_times_mean_free_path_along_worst_axis_1e-16_ohm_m2": 11.3, "spin_polarisation_of_current_percent": 59}, "ground_state": {"method": "r²SCAN", "program": "dft", "energy_above_hull_meV_per_atom": 59, "magnetic_order": "ferromagnetic"}, "notes_on_the_results": {"notes": ["The plasma frequency is 6.11 eV in the ab plane and 5.58 along c, with a root mean square of 5.94.", "The resistivity times λ is 10.9 × 10⁻¹⁶ Ω m² in the ab plane and 11.3 along c, with a harmonic mean of 11.0.", "The mean plasma frequency is 5.29 eV for the majority spin and 2.69 eV for the minority spin, which add in squares. In these sums the two spins have 0.17 and 0.22 states per eV and atom, with root-mean-square velocities of 9.42 and 4.24 × 10⁵ m/s. With one relaxation time, the current's spin polarisation is 59%, in favour of the majority spin."]}, "run_times": {"this_property": ["r²SCAN single point with band energies, 5 runs (8 atoms, 768 k-points, spin-polarised): from 12 s (bands at 180 k-points) to 52 s (bands at 320 k-points) on 16 vCPUs, summing to 1.9 min.", "BoltzTraP2, band interpolation and Boltzmann transport, 3 runs (8 atoms, 13 bands): from 23 s (180 irreducible k-points) to 25 s (75 irreducible k-points) on 4 vCPUs (AMD EPYC), summing to 71 s.", "Together these used 35 vCPU-minutes."]}}